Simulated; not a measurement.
{"formula": "C26H28Cl2CuN4O8", "space_group": "P-1", "property": "band gap", "method": {"name": "HSE06, without phonons or spin–orbit coupling", "program": "dft", "known_error": "In our tests on nine magnetic oxides of copper, HSE06's gap was always wider than the measured one, by 1.4 eV on average."}, "notes": ["The least direct gap is taken within one spin.", "Excitations within a partly filled d shell can absorb light far below this gap.", "Coordinates of k are in the reciprocal axes of the conventional cell.", "The remaining notes are on the crystal's structure and ground state.", "r²SCAN binds monovalent Cu in oxides too weakly against divalent Cu and the metal, by about 0.1 eV for each Cu atom in our test against measurement. So it makes Cu₂O unstable against CuO and Cu, though the real one is stable. r²SCAN binds monovalent Cu in halides too weakly against divalent Cu and the metal, by 0.3 to 0.5 eV for each Cu atom in our tests against measurement. So it makes the real CuCl, CuBr and CuI unstable, and halides with less Cu too stable.", "r²SCAN+rVV10 can choose the wrong magnetic order, or give one to a crystal that really has none."], "caution": "The crystal's structure or ground state is in some doubt; see the notes after the results.", "structure": {"cell": {"a": 6.968, "b": 8.849, "c": 11.016, "alpha": 106.29, "beta": 94.05, "gamma": 102.26}, "sites": [["N", "2i", 0.2726, 0.9258, 0.6808], ["N", "2i", 0.443, 0.1708, 0.7893], ["H", "2i", 0.0115, 0.7435, 0.6449], ["H", "2i", 0.1252, 0.3392, 0.808], ["H", "2i", 0.1994, 0.6931, 0.5539], ["H", "2i", 0.1336, 0.8539, 0.4131], ["H", "2i", 0.1462, 0.5525, 0.0441], ["H", "2i", 0.2, 0.6388, 0.2102], ["H", "2i", 0.2138, 0.0737, 0.3101], ["H", "2i", 0.2165, 0.7479, 0.8433], ["H", "2i", 0.3772, 0.9879, 0.8811], ["H", "2i", 0.4028, 0.692, 0.7544], ["H", "2i", 0.4064, 0.3453, 0.4304], ["H", "2i", 0.4697, 0.7224, 0.0166], ["H", "2i", 0.4644, 0.5845, 0.3377], ["H", "2i", 0.4962, 0.5874, 0.1049], ["Cu", "1a", 0, 0, 0], ["C", "2i", 0.1352, 0.5102, 0.727], ["C", "2i", 0.1251, 0.7966, 0.1091], ["C", "2i", 0.1709, 0.7539, 0.6491], ["C", "2i", 0.2206, 0.9747, 0.4664], ["C", "2i", 0.2232, 0.6629, 0.1199], ["C", "2i", 0.2428, 0.683, 0.7481], ["C", "2i", 0.2663, 0.0975, 0.4102], ["C", "2i", 0.2899, 0.0162, 0.5958], ["C", "2i", 0.3651, 0.0225, 0.795], ["C", "2i", 0.3775, 0.2542, 0.4797], ["C", "2i", 0.4001, 0.1727, 0.6651], ["C", "2i", 0.4408, 0.6935, 0.1044], ["C", "2i", 0.4482, 0.2952, 0.6084], ["O", "2i", -0.0201, 0.8172, 0.1672], ["O", "2i", 0.001, 0.5673, 0.3575], ["O", "2i", 0.1918, 0.8807, 0.0378], ["O", "2i", 0.2054, 0.4536, 0.8157], ["Cl", "2i", 0.2029, 0.2356, 0.1317]], "relaxed_in": "r²SCAN+rVV10", "starting_structure": "a measured one from the Crystallography Open Database"}, "values": {"band_gap_eV": 3.51, "gap_type": "between opposite spins", "valence_top_at": "zone-boundary point k = (0, 0, 0.5)", "conduction_bottom_at": "zone-boundary point k = (0, 0.5, −0.5)", "least_direct_gap_eV": 3.66, "least_direct_gap_at": "zone-boundary point k = (0.5, −0.5, 0)", "sizes_of_the_largest_moments_within_atomic_spheres_μB": {"Cu": 0.69}}, "ground_state": {"method": "r²SCAN+rVV10", "program": "dft", "energy_above_hull_meV_per_atom": 183, "band_gap_eV": 1.56, "magnetic_order": "ferromagnetic", "kind_of_order_is_decided_in_this_method": false}, "notes_on_the_results": {"notes": ["The valence top is in the majority spin, and the conduction bottom in the other.", "The remaining notes are on the crystal's structure and ground state.", "Its volume ends 6% smaller than in the measured structure from which it began. The calculation leaves out thermal and zero-point expansion.", "The magnetic order is undecided, since the lowest states are too close to rank with confidence.", "The gap depends on the order: in r²SCAN+rVV10 and on the same k-points, another state, with opposed spins and no net moment, has a gap that is 0.08 eV wider."]}, "run_times": {"this_property": ["HSE06 single point with band energies (69 atoms, 12 k-points, bands at 9 k-points, spin-polarised): 2.3 min on 32 vCPUs (Intel Xeon)."]}}